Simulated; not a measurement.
{"material": "HfO2 with Sc on 6.25% of the cation sites and compensating vacancies on 1.56% of the O sites, stress-free", "wanted": "its permittivity, stiffness and piezoelectric constants", "series": ["Fluorite oxides with 2 Sc on cation sites and 1 anion vacancy, in a cell of 32 formula units, stress-free: the host changes", "HfO2 with 2 X on cation sites and 1 anion vacancy, in a cell of 32 formula units, stress-free: the element X changes", "HfO2 with 2n Sc on cation sites and n anion vacancies, in a cell of 32 formula units, stress-free: the number n changes"], "method": "Plane-wave PAW DFT in our DFT code, at 0 K, in a neutral periodic cell of 32 formula units, Hf30Sc2O63, with a smooth cutoff centred at 570 eV (510 in HSE06). Structures were searched with the learned potential PET-MAD, and relaxed on the forces of r²SCAN+rVV10. The cations are in one fixed quasi-random arrangement. Vacancies and guest anions are on the lowest sites that a search of each stress-free phase found. The search for the tetragonal phase leans against forms in which Hf and Zr lose their eighth bond, so such a form can lie lower. The cell's edges are relaxed and its angles held, but for the monoclinic one. Values in r²SCAN, PBEsol, LDA and HSE06 are each relaxed again in that functional, on its own lattice. Gaps are between the last filled and the first empty level on four k-points that include Γ, after a search for lower electronic states. Optical permittivities and Born charges are by perturbation theory, on k-points that our DFT code refines. The ions' harmonic response, the stiffness and the Berry phases are by finite differences on the k-point (¼, ¼, ¼), and in HSE06 on those four points.", "definitions": "Permittivities are relative and at fixed strain, stiffnesses are at fixed field, and piezoelectric constants are the proper ones. All are those of one domain, with no part from moving walls, hopping defects or a change of phase. Axes 1, 2 and 3 are x, y and z, which lie along or near each cell's a, b and c. In the polar phase a is the long axis, and c points along the polarisation as counted from the fluorite structure. The tetragonal phase has a cell like the fluorite's, and its fourfold axis is that of its largest shift, which is usually a. d33f is along c, with the plane across it clamped. A mean is a third of the trace. The effective polar frequency is that at which one vibration with all the Born charges' strength would give the ions' part of the permittivity. The shifts are means along axis 3, for a field or a strain along it, and linearity is tested only there. Coordinations are Hoppe's effective ones.", "known_errors": ["Mean errors of r²SCAN+rVV10 against measurements at room temperature, with marks that were set beforehand: monoclinic and polar fluorites' static permittivity, 17% on 4 values (mark 25%); bulk yttria-stabilised zirconia's static permittivity, 21% on 4 values (mark 20%) and 44% on 1 change with doping, which misses; doped tetragonal and cubic films' static permittivity, 41% on 6 values (mark 25%), which misses; yttria-stabilised zirconia's optical permittivity, 9% on 1 value (mark 10%).", "For HfO2 and its alloys alone, the sizes were off by these amounts: static permittivity −31 to +145% (8 values).", "For ZrO2 and its alloys alone, the sizes were off by these amounts: static permittivity −11 to +27% (6 values); optical permittivity +9% (1 value).", "Laboratories differ by up to about half on these permittivities. Stiffnesses, piezoelectric constants, strained films and uncompensated vacancies weren't checked against measurements.", "Against denser k-meshes, in one or two doped cells, the semilocal permittivities, stiffnesses and e33 moved by 0.2% at most, and the shears' e by under 2%, but the one k-point splits tetragonal HfO2's two equal principal values by up to 6%.", "In 16 polar cells VASP, along our DFT code's patterns of shifts, differed on average by 2.9% in the ions' part of ε33, 3.7% in e33 and 0.6% in C33.", "In 3 doped hafnias, the standard deviation between two or three quasi-random arrangements was 0 to 2% in the monoclinic phase's mean static permittivity, 1 to 5% in the polar one's, 18 to 39% in the tetragonal one's and 7 to 43% in e33.", "In 5 doped zirconias, the standard deviation between two or three quasi-random arrangements was 0 to 1% in the monoclinic phase's mean static permittivity, 1 to 10% in the polar one's, 2 to 7% in the tetragonal one's and 3 to 32% in e33."], "doubts": ["Some of these results are doubtful; see the notes after them."], "phases": {"polar orthorhombic (Pca2₁)": {"mean_static_permittivity": {"r²SCAN+rVV10": 20.8, "r²SCAN": 21.4, "PBEsol": 22.1, "LDA": 21.0, "HSE06": 20.6}, "static_permittivity_11_22_33": {"r²SCAN+rVV10": [18.5, 22.1, 21.7], "r²SCAN": [19.0, 22.9, 22.4], "PBEsol": [19.8, 23.9, 22.7], "LDA": [18.8, 22.7, 21.4], "HSE06": [18.2, 21.9, 21.8]}, "mean_optical_permittivity": {"r²SCAN+rVV10": 4.7, "r²SCAN": 4.67, "PBEsol": 5.1, "LDA": 5.12, "HSE06": 4.38}, "e33_C_per_m2": {"r²SCAN+rVV10": -1.25, "r²SCAN": -1.13, "PBEsol": -1.2, "LDA": -1.32, "HSE06": -1.15}, "e31_C_per_m2": {"r²SCAN+rVV10": -1.37, "r²SCAN": -1.62, "PBEsol": -1.36, "LDA": -1.08, "HSE06": -1.65}, "e32_C_per_m2": {"r²SCAN+rVV10": -1.34, "r²SCAN": -1.35, "PBEsol": -1.31, "LDA": -1.27, "HSE06": -1.3}, "e15_C_per_m2": {"r²SCAN+rVV10": -0.2, "r²SCAN": -0.26, "PBEsol": -0.2, "LDA": -0.13, "HSE06": -0.27}, "e24_C_per_m2": {"r²SCAN+rVV10": 0.61, "r²SCAN": 0.6, "PBEsol": 0.65, "LDA": 0.69, "HSE06": 0.52}, "d33_pm_per_V": {"r²SCAN+rVV10": -1.8, "r²SCAN": -1.3, "PBEsol": -1.8, "LDA": -2.3, "HSE06": -1.4}, "d31_pm_per_V": {"r²SCAN+rVV10": -2.2, "r²SCAN": -3.3, "PBEsol": -2.3, "LDA": -1.1, "HSE06": -3.5}, "d32_pm_per_V": {"r²SCAN+rVV10": -1.9, "r²SCAN": -1.7, "PBEsol": -1.9, "LDA": -1.9, "HSE06": -1.5}, "d15_pm_per_V": {"r²SCAN+rVV10": -2.2, "r²SCAN": -3.0, "PBEsol": -2.3, "LDA": -1.4, "HSE06": -3.2}, "d24_pm_per_V": {"r²SCAN+rVV10": 6.7, "r²SCAN": 6.7, "PBEsol": 7.7, "LDA": 7.7, "HSE06": 5.6}, "d33f_pm_per_V": {"r²SCAN+rVV10": -3.08, "r²SCAN": -2.79, "PBEsol": -3.1, "LDA": -3.29, "HSE06": -2.8}, "C11_C22_C33_GPa": {"r²SCAN+rVV10": [396, 405, 405], "r²SCAN": [375, 403, 406], "PBEsol": [378, 386, 387], "LDA": [415, 406, 402], "HSE06": [368, 409, 411]}, "C23_C13_C12_GPa": {"r²SCAN+rVV10": [133, 119, 155], "r²SCAN": [132, 111, 144], "PBEsol": [130, 117, 149], "LDA": [139, 134, 168], "HSE06": [132, 106, 141]}, "C44_C55_C66_GPa": {"r²SCAN+rVV10": [92, 91, 129], "r²SCAN": [90, 86, 124], "PBEsol": [85, 85, 121], "LDA": [89, 94, 131], "HSE06": [92, 84, 124]}, "Hill_bulk_and_shear_moduli_GPa": {"r²SCAN+rVV10": [224, 114], "r²SCAN": [217, 111], "PBEsol": [216, 106], "LDA": [234, 113], "HSE06": [216, 112]}, "gap_eV": {"r²SCAN+rVV10": 3.89, "r²SCAN": 3.99, "PBEsol": 3.52, "LDA": 3.46, "HSE06": 5.15}, "lattice_constants_A": {"r²SCAN+rVV10": [5.224, 5.019, 5.055], "r²SCAN": [5.24, 5.03, 5.071], "PBEsol": [5.221, 5.017, 5.053], "LDA": [5.174, 4.977, 5.009], "HSE06": [5.238, 5.034, 5.072]}, "what_explains_them_in_r²SCAN+rVV10": {"volume_per_cation_site_A3": 33.14, "density_g_per_cm3": 10.105, "by_element": {"Sc": {"coordination": 6.2, "bond_A": 2.136, "bader_charge_e": 2.12, "mean_born_charge_e": 3.9, "shift_against_O_pm_per_MV_per_cm": 0.89, "shift_against_O_pm_per_percent_of_strain": -1.28}, "Hf": {"coordination": 6.7, "bond_A": 2.128, "bader_charge_e": 2.73, "mean_born_charge_e": 5.17, "shift_against_O_pm_per_MV_per_cm": 0.69, "shift_against_O_pm_per_percent_of_strain": -0.93}, "O": {"coordination": 3.4, "bond_A": 2.128, "bader_charge_e": -1.37, "mean_born_charge_e": -2.59}}, "largest_shear_stress_that_the_held_shape_leaves_GPa": 0.7, "anions'_mean_polar_shift_A": 0.273, "vacancies'_and_guest_anions'_sites": [{"what": "anion vacancy", "bonded_sites": ["Hf", "Hf", "Sc"], "nearest_dopant_A": 2.0}], "effective_polar_frequency_per_cm": 311, "ions'_part_of_the_permittivity_33": {"linear": 17.1, "between fields of ±1 MV/cm": 17.1}, "with_the_ions_clamped": {"e33_C_per_m2": 0.59, "C33_GPa": 449}, "ions'_part_of_e33_C_per_m2": {"linear": -1.84, "between strains of ±0.5%": -1.84}}}, "tetragonal (P4₂/nmc)": {"mean_static_permittivity": {"r²SCAN+rVV10": 66.7, "r²SCAN": 34.1, "PBEsol": 74.7, "LDA": 48.2, "HSE06": 87.3}, "static_permittivity's_principal_values": {"r²SCAN+rVV10": [18.1, 86.5, 95.6], "r²SCAN": [20.2, 33.9, 48.2], "PBEsol": [19.4, 96.3, 108.6], "LDA": [19.5, 60.5, 64.5], "HSE06": [18.5, 99.2, 144.2]}, "mean_optical_permittivity": {"r²SCAN+rVV10": 4.75, "r²SCAN": 4.67, "PBEsol": 5.16, "LDA": 5.2, "HSE06": 4.43}, "Hill_bulk_and_shear_moduli_GPa": {"r²SCAN+rVV10": [189, 47]}, "gap_eV": {"r²SCAN+rVV10": 4.65, "r²SCAN": 4.66, "PBEsol": 4.18, "LDA": 4.19, "HSE06": 5.82}, "lattice_constants_A": {"r²SCAN+rVV10": [5.151, 5.047, 5.047], "r²SCAN": [5.183, 5.093, 5.064], "PBEsol": [5.144, 5.045, 5.045], "LDA": [5.08, 5.002, 5.002], "HSE06": [5.163, 5.059, 5.059]}, "share_of_Hf_and_Zr_with_eight_bonds_of_those_that_vacancies_allow": {"r²SCAN+rVV10": 1.0, "r²SCAN": 0.46, "PBEsol": 1.0, "LDA": 1.0, "HSE06": 1.0}, "what_explains_them_in_r²SCAN+rVV10": {"volume_per_cation_site_A3": 32.8, "density_g_per_cm3": 10.209, "by_element": {"Sc": {"coordination": 6.3, "bond_A": 2.162, "bader_charge_e": 2.13, "mean_born_charge_e": 3.94, "shift_against_O_pm_per_MV_per_cm": 2.36}, "Hf": {"coordination": 6.7, "bond_A": 2.14, "bader_charge_e": 2.74, "mean_born_charge_e": 5.26, "shift_against_O_pm_per_MV_per_cm": 3.2}, "O": {"coordination": 3.4, "bond_A": 2.141, "bader_charge_e": -1.37, "mean_born_charge_e": -2.63}}, "largest_shear_stress_that_the_held_shape_leaves_GPa": 0.3, "anions'_mean_tetragonal_shift_along_a_b_c_A": [0.24, 0.0, 0.0], "vacancies'_and_guest_anions'_sites": [{"what": "anion vacancy", "bonded_sites": ["Hf", "Hf", "Hf", "Sc"], "nearest_dopant_A": 2.1}], "effective_polar_frequency_per_cm": 160, "ions'_part_of_the_permittivity_33": {"linear": 90.2, "between fields of ±1 MV/cm": 77.9}}}, "monoclinic (P2₁/c)": {"mean_static_permittivity": {"r²SCAN+rVV10": 17.1, "r²SCAN": 17.4, "PBEsol": 18.0, "LDA": 17.2, "HSE06": 16.8}, "static_permittivity's_principal_values": {"r²SCAN+rVV10": [14.3, 17.7, 19.1], "r²SCAN": [14.7, 18.1, 19.5], "PBEsol": [15.1, 18.7, 20.3], "LDA": [14.3, 17.9, 19.5], "HSE06": [14.4, 17.3, 18.7]}, "mean_optical_permittivity": {"r²SCAN+rVV10": 4.54, "r²SCAN": 4.51, "PBEsol": 4.91, "LDA": 4.94, "HSE06": 4.23}, "Hill_bulk_and_shear_moduli_GPa": {"r²SCAN+rVV10": [196, 101]}, "gap_eV": {"r²SCAN+rVV10": 4.03, "r²SCAN": 4.11, "PBEsol": 3.64, "LDA": 3.58, "HSE06": 5.27}, "lattice_constants_A": {"r²SCAN+rVV10": [5.264, 5.099, 5.174], "r²SCAN": [5.292, 5.121, 5.175], "PBEsol": [5.271, 5.104, 5.168], "LDA": [5.216, 5.055, 5.133], "HSE06": [5.298, 5.132, 5.169]}, "what_explains_them_in_r²SCAN+rVV10": {"angles_deg": [90.0, 90.0, 99.3], "volume_per_cation_site_A3": 34.26, "density_g_per_cm3": 9.774, "by_element": {"Sc": {"coordination": 6.1, "bond_A": 2.125, "bader_charge_e": 2.11, "mean_born_charge_e": 3.86, "shift_against_O_pm_per_MV_per_cm": 0.52}, "Hf": {"coordination": 6.7, "bond_A": 2.123, "bader_charge_e": 2.72, "mean_born_charge_e": 5.11, "shift_against_O_pm_per_MV_per_cm": 0.49}, "O": {"coordination": 3.4, "bond_A": 2.124, "bader_charge_e": -1.36, "mean_born_charge_e": -2.56}}, "largest_shear_stress_that_the_held_shape_leaves_GPa": 0.5, "vacancies'_and_guest_anions'_sites": [{"what": "anion vacancy", "bonded_sites": ["Hf", "Hf", "Sc"], "nearest_dopant_A": 2.1}], "effective_polar_frequency_per_cm": 347, "ions'_part_of_the_permittivity_33": {"linear": 13.1, "between fields of ±1 MV/cm": 13.1}}}}, "changes": {"from": "HfO2, stress-free", "the polar phase's mean static permittivity": {"r²SCAN+rVV10": -0.1, "r²SCAN": -0.2, "PBEsol": -0.2, "LDA": -0.1, "HSE06": -0.2, "methods_agree_on_the_sign": "too close to tell"}, "the polar phase's e33, in C/m²": {"r²SCAN+rVV10": 0.15, "r²SCAN": 0.14, "PBEsol": 0.14, "LDA": 0.15, "HSE06": 0.15, "methods_agree_on_the_sign": "yes"}, "the polar phase's d33 with its plane clamped, in pm/V": {"r²SCAN+rVV10": 0.34, "r²SCAN": 0.31, "PBEsol": 0.32, "LDA": 0.35, "HSE06": 0.31, "methods_agree_on_the_sign": "yes"}, "the tetragonal phase's mean static permittivity": {"r²SCAN+rVV10": -12.9, "r²SCAN": -88.0, "PBEsol": -10.7, "LDA": -8.0, "HSE06": 6.0, "methods_agree_on_the_sign": "no"}, "the monoclinic phase's mean static permittivity": {"r²SCAN+rVV10": -0.2, "r²SCAN": -0.2, "PBEsol": -0.2, "LDA": -0.3, "HSE06": -0.2, "methods_agree_on_the_sign": "too close to tell"}}, "r²SCAN+rVV10_structure_of_the_polar_phase": {"cell_A": [[10.448, 0.0, 0.0], [0.0, 10.037, 0.0], [0.0, 0.0, 10.111]], "fractional_positions": {"Sc": "0.9845 0.9950 0.9978; 0.7761 0.4712 0.7396", "Hf": "0.9832 0.9906 0.5028; 0.0142 0.7575 0.7540; 0.0174 0.7601 0.2501; 0.9809 0.4914 0.9979; 0.9835 0.4917 0.4986; 0.0174 0.2561 0.7516; 0.0171 0.2582 0.2477; 0.7675 0.9882 0.7502; 0.7694 0.9950 0.2527; 0.7422 0.7684 0.0177; 0.7347 0.7576 0.5002; 0.7665 0.4915 0.2513; 0.7355 0.2580 0.0010; 0.7340 0.2568 0.4983; 0.4840 0.9917 0.9966; 0.4830 0.9948 0.4970; 0.4988 0.7651 0.7405; 0.5149 0.7593 0.2495; 0.4870 0.4912 0.0020; 0.4861 0.4892 0.5027; 0.5183 0.2595 0.7514; 0.5159 0.2594 0.2494; 0.2603 0.9935 0.7502; 0.2656 0.9913 0.2480; 0.2313 0.7595 0.0007; 0.2305 0.7582 0.4990; 0.2675 0.4896 0.7511; 0.2670 0.4915 0.2503; 0.2325 0.2599 0.0025; 0.2331 0.2590 0.4993", "O": "0.8617 0.8506 0.8767; 0.8810 0.8513 0.6269; 0.8681 0.8555 0.3777; 0.8819 0.8558 0.1309; 0.9173 0.5940 0.8229; 0.8173 0.5876 0.5654; 0.9346 0.5898 0.3182; 0.8146 0.5906 0.0701; 0.8729 0.3458 0.8751; 0.8854 0.3497 0.6224; 0.8665 0.3551 0.3740; 0.8831 0.3581 0.1249; 0.9340 0.0848 0.8103; 0.8131 0.0853 0.5681; 0.9344 0.0915 0.3235; 0.8166 0.0920 0.0739; 0.6176 0.8621 0.8736; 0.6286 0.8943 0.6258; 0.6161 0.8938 0.3756; 0.6329 0.9012 0.1265; 0.5739 0.6544 0.5840; 0.6837 0.6620 0.3195; 0.5723 0.6603 0.0687; 0.6214 0.3978 0.8746; 0.6332 0.3887 0.6234; 0.6171 0.3959 0.3748; 0.6335 0.3940 0.1260; 0.6806 0.1526 0.8247; 0.5654 0.1599 0.5693; 0.6822 0.1613 0.3195; 0.5642 0.1614 0.0676; 0.3613 0.8566 0.8719; 0.3771 0.8586 0.6203; 0.3655 0.8548 0.3725; 0.3858 0.8556 0.1215; 0.4441 0.5918 0.8219; 0.3217 0.5945 0.5751; 0.4349 0.5913 0.3236; 0.3193 0.5914 0.0711; 0.3698 0.3556 0.8758; 0.3839 0.3553 0.6260; 0.3679 0.3563 0.3764; 0.3826 0.3554 0.1261; 0.4364 0.0845 0.8149; 0.3145 0.0903 0.5682; 0.4342 0.0899 0.3180; 0.3186 0.0884 0.0662; 0.1156 0.8929 0.8748; 0.1303 0.8941 0.6255; 0.1166 0.8960 0.3761; 0.1361 0.8912 0.1277; 0.1821 0.6570 0.8203; 0.0668 0.6591 0.5715; 0.1834 0.6594 0.3212; 0.0648 0.6602 0.0686; 0.1184 0.3971 0.8751; 0.1349 0.3958 0.6256; 0.1172 0.3945 0.3744; 0.1333 0.3981 0.1252; 0.1856 0.1629 0.8205; 0.0670 0.1601 0.5691; 0.1855 0.1615 0.3176; 0.0686 0.1628 0.0701"}}, "notes_on_the_results": {"doubts": ["In r²SCAN the tetragonal cell has distorted with the cell's own period, and only 46% of the Hf and Zr that could have eight bonds keep them. That can halve its permittivity. The other methods are in a less distorted form.", "The methods disagree widely on the tetragonal phase's mean static permittivity: from 34.1 to 87.3."]}, "run_times": ["one phase's search with PET-MAD, and its r²SCAN+rVV10 relaxations in our DFT code, 3 runs (95 atoms): 795 to 1,087 s each on 4 vCPUs (AMD EPYC).", "one phase's search with PET-MAD, and its r²SCAN+rVV10 relaxations in our DFT code, 3 runs (95 atoms): 920 to 1,996 s each on 8 vCPUs (AMD EPYC).", "r²SCAN+rVV10 relaxations and responses to fields and strains, for 3 phases, in our DFT code (95 atoms): 6,797 s on 8 vCPUs (AMD EPYC).", "the phases relaxed again in r²SCAN, in our DFT code, with steps from PET-MAD (95 atoms): 240 s on 4 vCPUs (AMD EPYC).", "r²SCAN relaxations and responses to fields and strains, for 3 phases, in our DFT code (95 atoms): 2,786 s on 8 vCPUs (AMD EPYC).", "the phases relaxed again in PBEsol, in our DFT code, with steps from PET-MAD (95 atoms): 134 s on 4 vCPUs (AMD EPYC).", "PBEsol relaxations and responses to fields and strains, for 3 phases, in our DFT code (95 atoms): 1,954 s on 8 vCPUs (AMD EPYC).", "the phases relaxed again in LDA, in our DFT code, with steps from PET-MAD (95 atoms): 167 s on 4 vCPUs (AMD EPYC).", "LDA relaxations and responses to fields and strains, for 3 phases, in our DFT code (95 atoms): 1,865 s on 8 vCPUs (AMD EPYC).", "HSE06 relaxations and responses to fields and strains, for 3 phases, in our DFT code (95 atoms): 482 s on one H200."]}